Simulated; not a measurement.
{"formula": "GaNb4S8", "space_group": "F-43m", "property": "surface energy and work function", "of": {"face": "(1 0 0)", "termination": "4 S, with 2 Nb at 0.27 Å beneath it as cut"}, "method": {"name": "r²SCAN on a slab", "program": "dft", "known_error": "In our r²SCAN tests, work functions were 0.2 eV too low on average and up to 0.7 (37 faces of 16 crystals), and five elements' mean surface energies within 21% of measurement; compounds' are untested."}, "notes": ["The surface stress is rough: in our test on one face of a metal, it went from 0.8 to 1.9 N/m with the mesh and the thickness.", "The cut breaks 7.9 Nb–S (2.66 Å) bonds per nm², for the two new faces together.", "The slab is bare and stoichiometric. A learned potential (PET-OMat) chose its cut and starting positions, from which r²SCAN relaxed it. A reconstruction may have been missed, and no other thickness was tried."], "structure": {"cell": {"a": 10.033}, "sites": [["Ga", "4a", 0, 0, 0], ["Nb", "16e", 0.3949, 0.3949, 0.3949], ["S", "16e", 0.1324, 0.1324, 0.1324], ["S", "16e", 0.6318, 0.6318, 0.6318]], "relaxed_in": "r²SCAN", "starting_structure": "a measured one from the Crystallography Open Database", "slab": {"atoms": 39, "thickness_A": 15.0, "surface_cell": {"a": 7.09, "b": 7.09, "gamma": 90.0}}}, "values": {"surface_energy_J_per_m2": 0.4, "work_function_eV": 5.01, "tensile_surface_stress_averaged_over_directions_N_per_m": 1.0, "outer_atoms_move_out_from_slab_middle_A": {"S": 0.05}}, "ground_state": {"method": "r²SCAN", "program": "dft", "energy_above_hull_meV_per_atom": 22, "magnetic_order": "none"}, "run_times": {"this_property": ["The learned potential PET-OMat, first guess at the structure, which DFT may not use (13 atoms): 9 s on 4 vCPUs (AMD EPYC).", "The learned potential PET-OMat, screening and relaxations of candidate slabs, 3 runs (at most 112 atoms): from 89 s (1 face) to 2.9 min (7 faces) on 16 vCPUs, summing to 6.2 min.", "r²SCAN relaxation in a fixed cell, 3 runs (cell with vacuum, 6 steps): from 29 s (39 atoms, 36 k-points) to 79 s (39 atoms, 24 k-points) on 16 vCPUs (AMD EPYC), summing to 2.3 min.", "r²SCAN single point, 3 runs (cell with vacuum): from 22 s (26 atoms, 64 k-points) to 60 s (39 atoms, 48 k-points) on 16 vCPUs (AMD EPYC), summing to 1.9 min.", "r²SCAN single point, 3 runs (13 atoms): from 1.9 min (768 k-points) to 3.8 min (912 k-points) on 4 vCPUs (AMD EPYC), summing to 7.7 min.", "Together these used 3.3 vCPU-hours.", "These runs were for 3 cuts of its faces together."]}}